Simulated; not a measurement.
{"formula": "BaSeS2", "space_group": "C2/c", "property": "electric field gradients and quadrupole couplings", "method": {"name": "r²SCAN+rVV10", "program": "dft", "known_error": "In our tests on 74 crystals, 83 quadrupole couplings of various elements lay typically 10% from the measured ones, and within 25% four times in five, though small ones can be far off."}, "notes": ["The gradients are for atoms at rest. Vzz is the tensor's principal value of largest size. A coupling is the size of eQVzz/h, for the isotope's tabulated quadrupole moment Q (Stone, IAEA, INDC(NDS)-0833, 2021)."], "caution": "The crystal's structure or ground state is in some doubt; see the notes after the results.", "values": {"sites": {"Ba": {"Vzz_1e21_V_per_m2": 11.9, "asymmetry": 0.03, "isotope": "137Ba", "quadrupole_coupling_size_MHz": 68.0, "highest_NQR_line_MHz": 34.0}, "Se": {"Vzz_1e21_V_per_m2": -56.5, "asymmetry": 0.42}, "S": {"Vzz_1e21_V_per_m2": 27.3, "asymmetry": 0.17, "Vzz_axis": "towards a neighbouring Se", "isotope": "33S", "quadrupole_coupling_size_MHz": 45.8, "highest_NQR_line_MHz": 23.0}}}, "structure": {"cell": {"a": 6.628, "b": 9.557, "c": 7.097, "beta": 80.9}, "sites": [["Ba", "4e", 0, 0.1974, 0.25], ["Se", "4e", 0, 0.7988, 0.25], ["S", "8f", 0.2366, 0.0676, 0.5749]], "relaxed_in": "r²SCAN+rVV10", "starting_structure": "a calculated one from the Alexandria database"}, "ground_state": {"method": "r²SCAN+rVV10", "program": "dft", "energy_above_hull_meV_per_atom": 90, "magnetic_order": "none"}, "notes_on_the_results": {"notes": ["By Löwdin's projections, S's p orbital along the axis of Vzz holds 1.06 electrons, and the two across it 1.73 each on average. These counts move charge from anions to cations, so they compare only between sites with like neighbours, and to about 0.03 electron. In our tests such counts followed large changes of a gradient, but not always those of about 10%.", "The remaining notes are on the crystal's structure and ground state.", "The crystal's relaxation moved far from the starting structure.", "The crystal lies 90 meV per atom above another structure of this formula, one from OQMD in space group P-42_1m.", "At its size, the gap in r²SCAN+rVV10 is typically 20 to 40% too narrow, by our tests, and can be under half the real one."]}, "run_times": {"this_property": ["r²SCAN+rVV10 single point with electric field gradients (8 atoms, 192 k-points): 19 s on 4 vCPUs (AMD EPYC).", "r²SCAN+rVV10 single point (8 atoms, 192 k-points): 23 s on 4 vCPUs (AMD EPYC).", "Together these used 2.8 vCPU-minutes."]}}